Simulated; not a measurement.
{"material": "amorphous B₆₆Ba₁₇Si₁₇ oxide", "family": "silicate glasses and oxynitrides", "design": {"base": "B", "second": "Ba", "second_percent": 17, "third": "Si", "third_percent": 17, "fourth": null, "fourth_percent": 0, "nitrogen": 0}, "nominal_atomic_percent": {"B": 26.4, "Ba": 6.8, "O": 60.0, "Si": 6.8}, "method": "The learned potential PET-MAD-S 1.6 cooled 6 melts of about 99 atoms (starting temperature 2900 to 3700 K) at 78 to 100 K/ps, with its pressure corrected to DFT's, to 45% of their starting temperature, and then to 300 K in a few ps. r²SCAN+rVV10 then relaxed each glass's atoms and volume at 0 K. Springs kept the hot anions from pairing. So fast a quench leaves more disorder than a real glass has, and the composition may really crystallise or unmix. VASP then calculated the cells in r²SCAN+rVV10 at one k-point, without spin. A cell counts as relaxed if no force is over 0.15 eV/Å. A learned potential proposes how the ions follow a strain or a field, and directions in which it slides are pinned. That can leave one cell's modulus a fifth too high. The moduli are Voigt's averages, an upper bound. Neighbours are counted within 1.32 times the cation's usual distance to its three nearest anions, and their means are over the cations. The mean bond length averages each kind of bond's median. The formation energy is from the elements' crystals and molecules, whose runs had their own cutoff and k-meshes, with no correction. The electrons' responses are plain r²SCAN's. The spectrum is of independent electrons on a finer mesh, with the empty bands raised by HSE06's shift. Tauc's line is fitted where α is 30,000 to 200,000 per cm, and no gap is given where it ends well below the cells' lowest transitions. The index is at 633 nm, from ε∞ in a finite field, with that spectrum's dispersion.", "check_against_measurements": {"summary": "Against measurements on dense films and bulk glasses of oxides and oxynitrides, this method's mean error, and its root-mean-square error in a change, were: density 1% low and 5% (45 cases); Young's modulus 18% low and 21% (29 cases); index 1% high and 3% (34 cases); dielectric constant κ 3% low and 37% (76 cases); Tauc gap 13% low and 23% (31 cases, and 1 with no value). Over amorphous materials of all sorts, they were 1% high and 2% for 50 bond lengths, and 1% high and 13% for 53 coordination numbers. No formation energy or thermal conductivity was compared.", "properties": {"density": {"bar": "met", "least_change_taken_as_resolved": "12%"}, "Young's modulus": {"bar": "missed, with an error in a change of 21% (23% among films), against a bar of 11% and 64% for predicting no change", "least_change_taken_as_resolved": "26%"}, "refractive index": {"bar": "missed, with an error in a change of 4.1% among films, against a bar of 3.5% and 19% for predicting no change", "least_change_taken_as_resolved": "7%"}, "dielectric constant κ": {"bar": "missed, with an error in a change of 37% (45% among films), against a bar of 15% and 90% for predicting no change", "least_change_taken_as_resolved": "57%"}, "Tauc gap": {"bar": "missed, with an error in a change of 23%, against a bar of 9% and 39% for predicting no change", "least_change_taken_as_resolved": "26%"}, "mean bond length": {"bar": "missed, with an error in a change of 2.7% among films, against a bar of 2% and 22% for predicting no change", "least_change_taken_as_resolved": "4%"}, "mean coordination number": {"bar": "missed, with an error in a change of 13% (15% among films), against a bar of 10% and 69% for predicting no change", "least_change_taken_as_resolved": "17%"}}}, "density_g_per_cm3": {"mean": 2.977, "standard_error": 0.059, "cells": 6}, "youngs_modulus_gpa": {"mean": 45.856, "standard_error": 4.646, "cells": 6}, "refractive_index": {"mean": 1.579, "standard_error": 0.011, "cells": 4}, "static_dielectric_constant": {"mean": 6.568, "standard_error": 0.271, "cells": 4}, "tauc_gap_ev": {"mean": 6.956, "standard_error": 0.065, "cells": 4}, "mean_coordination": {"mean": 4.148, "standard_error": 0.062, "cells": 6}, "mean_bond_length_angstrom": {"mean": 1.906, "standard_error": 0.01, "cells": 6}, "formation_energy_ev_per_atom": {"mean": -2.778, "standard_error": 0.01, "cells": 6}, "reuss_lower_bound_on_youngs_modulus_gpa": 38.116, "neighbours": {"B": {"O": {"number": 3.147, "median_distance_angstrom": 1.384}}, "Ba": {"O": {"number": 8.2, "median_distance_angstrom": 2.827}}, "O": {"B": {"number": 1.379, "median_distance_angstrom": 1.384}, "Ba": {"number": 0.921, "median_distance_angstrom": 2.827}, "Si": {"number": 0.461, "median_distance_angstrom": 1.626}}, "Si": {"O": {"number": 4.0, "median_distance_angstrom": 1.626}}}, "spectrum": {"note": "Near and below the gap it includes the defect states that so fast a quench leaves.", "photon_energy_ev": [6.0, 6.5, 7.0, 7.5, 8.0, 8.5, 9.0, 9.5, 10.0], "epsilon_2": [0.004, 0.015, 0.048, 0.137, 0.362, 0.772, 1.238, 1.856, 2.257]}, "notes_on_the_results": {"remarks": ["HSE06's highest filled and lowest empty levels at Γ, which may be a defect's, lie 6.10, 6.25, 6.00, 5.64 eV apart in the cells. It puts the six levels on each side of the gap 1.12 eV further apart, on average, than r²SCAN does.", "Tauc's line is fitted to the cells' mean r²SCAN spectrum of independent electrons, raised by that much, where α is 30,000 to 200,000 cm⁻¹. α first reaches 10,000 cm⁻¹ at 7.05 eV and 100,000 cm⁻¹ at 8.20 eV.", "The cells' own indices are 1.581, 1.586, 1.549, 1.601, and those cells' mean density is 3.041 g/cm³."]}, "run_times": ["melt and quench on the learned potential PET-MAD-S 1.6 (with VASP's single points, to correct its pressure), 6 runs (97 to 100 atoms): 6,690 to 7,162 s each on 4 vCPUs (AMD EPYC).", "r²SCAN+rVV10 relaxation in VASP, 6 runs (97 to 100 atoms): 262 to 1,286 s each on 16 vCPUs (AMD EPYC, Intel Xeon).", "r²SCAN response to a field in VASP, 4 runs (97 to 100 atoms): 725 to 1,635 s each on 16 vCPUs (AMD EPYC, Intel Xeon).", "r²SCAN+rVV10 force constants in VASP, 4 runs (97 to 100 atoms): 432 to 664 s each on 16 vCPUs (AMD EPYC, Intel Xeon).", "r²SCAN+rVV10 elastic constants in VASP, 6 runs (97 to 100 atoms): 688 to 1,514 s each on 16 vCPUs (AMD EPYC).", "HSE06 levels in VASP, 4 runs (97 to 100 atoms): 115 to 147 s each on 16 vCPUs (AMD EPYC, Intel Xeon).", "r²SCAN optical spectrum in VASP, 4 runs (97 to 100 atoms): 409 to 901 s each on 16 vCPUs (AMD EPYC, Intel Xeon).", "r²SCAN response to a field in VASP (again, by damped steps, as the Born charges had missed their sum rule) (97 atoms): 2,052 s on 16 vCPUs (AMD EPYC)."]}